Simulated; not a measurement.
{"material": "amorphous Al₈₂Sr₁₃Zr₅ oxide", "nominal_atomic_percent": {"Al": 33.33, "O": 59.35, "Sr": 5.28, "Zr": 2.03}, "how_its_cells_were_made": "The learned potential PET-MAD-S 1.6 cooled 6 melts of about 102 atoms (starting temperature 3300 to 3500 K) at 72 to 78 K/ps, with its pressure corrected to DFT's, to 45% of their starting temperature, and then to 300 K in a few ps. VASP, in r²SCAN+rVV10 without spin, then relaxed each glass's atoms and volume at 0 K. Springs kept the hot anions from pairing. So fast a quench leaves more disorder than a real glass has, and the composition may really crystallise or unmix.", "cell": "Number 3 of 6. One cell's values scatter about the glass's.", "atoms_in_the_cell": {"Al": 34, "O": 60, "Sr": 5, "Zr": 2}, "structure": {"method": "A learned potential's quench, last relaxed in r²SCAN+rVV10 by our DFT code.", "cubic_cell_side_angstrom": 10.771, "positions_angstrom": {"Al": [[5.56, 10.43, 3.07], [7.34, 1.52, 4.88], [7.91, 0.78, 1.43], [2.97, 7.69, 9.95], [9.72, 6.23, 2.03], [2.94, 9.58, 2.31], [10.71, 3.52, 7.41], [3.53, 10.31, 5.51], [5.88, 2.91, 2.17], [9.75, 8.79, 6.6], [1.26, 8.28, 4.79], [0.72, 6.24, 8.07], [8.54, 3.47, 2.77], [2.03, 7.08, 2.47], [1.79, 1.26, 0.61], [7.26, 10.39, 9.52], [4.09, 2.71, 10.08], [7.93, 4.55, 0.02], [1.36, 5.07, 5.39], [5.55, 6.57, 6.5], [4.91, 0.08, 0.03], [5.49, 6.21, 9.09], [3.98, 7.54, 4.72], [8.17, 7.34, 10.42], [6.83, 9.06, 5.02], [7.88, 8.54, 2.24], [5.72, 1.21, 7.53], [9.74, 9.54, 9.63], [2.42, 2.45, 5.86], [0.68, 8.04, 0.19], [4.77, 9.11, 8.07], [8.92, 0.76, 7.18], [9.72, 1.88, 9.77], [3.28, 4.35, 7.74]], "O": [[3.69, 7.73, 3.03], [0.55, 6.7, 1.52], [6.64, 0.6, 0.18], [8.88, 7.36, 3.04], [8.86, 3.21, 10.37], [8.9, 1.01, 5.47], [2.31, 0.75, 5.69], [0.71, 9.54, 9.95], [8.06, 8.8, 9.26], [1.8, 2.8, 1.47], [0.01, 9.29, 5.31], [1.82, 0.13, 1.89], [7.01, 5.77, 9.82], [5.69, 7.59, 7.97], [10.48, 7.3, 7.14], [1.36, 6.53, 4.39], [3.9, 3.26, 6.4], [3.05, 3.92, 9.42], [8.57, 10.11, 2.14], [9.7, 8.2, 0.11], [8.95, 0.32, 10.16], [4.91, 3.57, 3.52], [8.19, 8.48, 5.88], [1.39, 6.87, 9.63], [3.17, 8.81, 8.64], [2.83, 8.63, 5.59], [9.04, 1.92, 2.17], [4.32, 6.66, 10.25], [2.07, 5.53, 7.03], [5.49, 9.94, 9.42], [6.83, 5.49, 5.91], [2.08, 3.63, 4.53], [6.28, 2.21, 6.18], [4.62, 10.56, 6.95], [5.42, 8.15, 5.57], [7.31, 0.47, 7.92], [6.37, 1.24, 2.55], [6.46, 10.76, 4.74], [4.59, 10.02, 1.52], [6.46, 8.81, 3.27], [9.88, 10.13, 7.78], [9.7, 2.13, 7.97], [0.64, 1.7, 10.13], [7.16, 4.02, 1.6], [10.58, 4.41, 5.89], [10.68, 4.79, 8.6], [1.47, 8.75, 3.12], [2.82, 5.49, 2.03], [4.36, 5.9, 5.22], [9.67, 4.75, 2.95], [2.44, 8.24, 0.82], [4.57, 3.13, 1.01], [7.42, 3.18, 4.14], [7.06, 7.84, 0.88], [3.95, 10.35, 3.82], [3.38, 1.05, 10.47], [9.01, 5.84, 0.46], [4.88, 5.24, 7.73], [5.19, 2.11, 8.89], [1.53, 2.79, 7.3]], "Sr": [[0.84, 4.51, 10.76], [5.27, 6.55, 1.67], [1.71, 0.18, 8.29], [10.55, 0.11, 3.42], [9.0, 6.08, 5.18]], "Zr": [[3.01, 3.71, 2.64], [5.61, 3.99, 5.42]]}}, "density": {"method": "The volume that VASP's r²SCAN+rVV10 gave after the learned potential's quench.", "known_error": "It was 4% from the measured density (root mean square) in 45 oxide glasses and dense films.", "g_per_cm3": 3.32}, "thermal_conductivity": {"method": "Calculated by the harmonic theory of Allen and Feldman, in r²SCAN+rVV10 without spin, by our plane-wave PAW DFT code. That relaxed the cell's atoms again at its volume, to 0.003 eV/Å, and found its force constants by perturbation theory, at 500 eV and Γ. They were interpolated to 4×4×4 wavevectors, with the long-ranged forces of the Born charges. A mode's diffusivity sums its couplings to the others by the heat flux, and we gave that sum's delta function a Gaussian's standard deviation of 1.4 meV, which is four spacings of the lower half of the modes. The modes have Bose–Einstein statistics, and the structure is frozen at every temperature. Anharmonicity, the long free paths of sound waves, any electrons' heat and a film's interfaces are left out.", "known_error": "It usually reads low, and it failed its check on films. For about 55 bulk oxide glasses at room temperature, it gave a median 0.8 of the measured value, and 0.65 to 1.1 for eight in ten. About a quarter of those were measured as diffusivities, which we multiplied by our own heat capacities. For 19 oxide and nitride films the median was 0.8 too, but that range was 0.5 to 1.6, and it predicted the changes between one laboratory's films no better than assuming none. In–Zn and In–Ga–Zn oxides read 0.45 to 0.75, and no oxide of Hf or Zr could be checked. Other temperatures are nearly unchecked, and the cold values can be much lower still, as Si₃N₄'s was at 100 K.", "at_300_k_w_per_m_k": 1.1, "along_x_y_and_z_at_300_k_w_per_m_k": [1.04, 1.17, 1.09], "by_temperature_w_per_m_k": {"100 K": 0.467, "150 K": 0.7, "200 K": 0.875, "250 K": 1.0, "300 K": 1.1, "400 K": 1.23, "500 K": 1.3, "600 K": 1.34}}, "dielectric_response": {"method": "Perturbation theory in r²SCAN+rVV10 by our DFT code, on a shifted 2×2×2 mesh, with the ions' part from the harmonic modes at Γ. One soft mode can dominate that part in a cell.", "known_error": "These weren't themselves checked against measurements. In 356 oxide cells both constants were a median 2% above those of a method in VASP, whose static constant erred by about 25% against measured oxides. That one was 1.6 to 1.8 times too high for five of nine films with much La or Zr, and only 0.4 to 0.6 of the four highest measured constants, those of Nb₂O₅, SrTa₂O₆, LaLuO₃ and a bismuth borate.", "electronic_dielectric_constant": 2.82, "static_dielectric_constant": 9.47, "mean_born_charges_e": {"Al": 2.67, "O": -1.86, "Sr": 2.48, "Zr": 4.25}}, "run_times": ["r²SCAN+rVV10 relaxation, perturbation theory with a field and Allen–Feldman sums in our DFT code (101 atoms): 396 s on 16 vCPUs (AMD EPYC)."]}